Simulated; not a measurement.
{"formula": "ZrBi3", "space_group": "Cmcm", "property": "Bader charges", "method": {"name": "r²SCAN+rVV10, with Bader's analysis of the density", "program": "our DFT code", "known_error": "In our tests on over 100 crystals, our DFT code's and VASP's mean charges of an element differed by 0.01 e in the median, and by about 0.3 e at most, in perchlorates, where our DFT code's match a calculation with all the electrons."}, "notes": ["Sites are numbered by element in the order of the structure's list, and are given only where an element's atoms differ by 0.05 e or more.", "A Bader charge is not an oxidation state: in a salt it's usually smaller, and in an alloy it also counts how the atoms share the space.", "Our own script averages the atoms' charges, and gives any maximum of the density on a bond between two like atoms of a non-metal or metalloid to those atoms.", "Electrons between the atoms, as in an electride, count as an atom's unless the density has a maximum there.", "The values leave out spin–orbit coupling."], "structure": {"cell": {"a": 4.102, "b": 10.854, "c": 9.984}, "sites": [["Zr", "4c", 0, 0.2277, 0.25], ["Bi", "4c", 0, 0.9362, 0.25], ["Bi", "8f", 0, 0.3612, 0.5289]], "relaxed_in": "r²SCAN+rVV10", "starting_structure": "a calculated one from the Alexandria database"}, "values": {"mean_charges_e": {"Zr": 1.32, "Bi": -0.44}, "charges_of_unlike_sites_e": {"Bi1": -0.53, "Bi2": -0.39}, "mean_basin_volumes_Å3": {"Zr": 17.0, "Bi": 31.4}}, "ground_state": {"method": "r²SCAN+rVV10", "program": "our DFT code", "energy_above_hull_meV_per_atom": 53, "magnetic_order": "none"}, "notes_on_the_results": {"notes": ["The remaining notes are on the crystal's structure and ground state.", "Spin–orbit coupling takes the ground state's density of states at the Fermi level from 0.44 to 0.58 per eV per atom."]}, "run_times": {"this_property": ["Our DFT code, r²SCAN+rVV10 single point with Bader charges (8 atoms, 432 k-points): 12 s on 16 vCPUs (AMD EPYC)."]}}